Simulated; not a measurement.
{"film": "RuAl", "face": "RuAl(110)", "precursor": "Ru(acac)3", "co_reactants": ["Al(CH3)2Cl", "H2"], "abbreviations": {"Hacac": "acetylacetone (enol), C5H8O2", "acac": "acetylacetonate, C5H7O2"}, "about": "A calculated cycle of thermal atomic layer deposition (ALD), in growth on one face of the film itself, so it says nothing of nucleation on another material. Its values are calculated, and use a measurement only where they say so. The precursor and the process may never have been tried, and volatility wasn't calculated. * marks an adsorbed species, (g) a gas and (s) a solid. Formulas show which atoms are joined, and no multiple bonds.", "caveat": "In rev-vdW-DF2's tests of this slab with Cl, CO and an adatom, a finer k-mesh than the energies' moved an energy of adsorption by up to 0.007 eV (0.4%), a wider cell (where the site was the same) by 0.01 eV (0.6%), and more held layers by 0.05 eV (2.7%), where the percentages are of those energies' mean size. The clean slab has no moment in rev-vdW-DF2, but r²SCAN+rVV10 has a magnetic state that is 1 meV an atom lower, which isn't used.", "series": ["Thermal ALD on RuAl(110) with Al(CH3)2Cl and then H2, in which the metal's precursor changes", "Thermal ALD on RuAl(110) from Ru(acac)3, in which the co-reactant changes", "Thermal ALD from Ru(acac)3 and Al(CH3)2Cl and then H2, in which the film or its face changes"], "conditions": "Ru(acac)3 at 10 Pa for 2 s, then Al(CH3)2Cl at 100 Pa for 10 s, then H2 at 100 Pa for 10 s, each followed by 5 s in vacuum. Single Al(CH3)2Cl units are in equilibrium with larger molecules, which are taken to land as such units with no barrier.", "method": {"slab": "The slab was cut from the crystal at rev-vdW-DF2's lattice (a = 2.993 Å), and is 6.3 Å thick, with its lowest 50% of atoms held and Al and Ru outermost. In rev-vdW-DF2 its surface energy is 42% above that of the lowest face that was tried, (100), at chemical potentials midway between those of the film's equilibria with its two neighbouring solids.", "dft": "Plane-wave PAW DFT in our DFT code. Each adsorbed fragment and each step was calculated alone on a slab about 11 to 14 Å wide. Learned potentials proposed poses and paths, and rev-vdW-DF2 gave the structures and the adsorbates' harmonic vibrations. r²SCAN+rVV10, optB88-vdW and RPBE are single points on those. optB88-vdW is close kin to rev-vdW-DF2, so their agreement shows little. RPBE has no dispersion, and can leave a molecule unbound on those structures, which acts as a false barrier to its landing, so its kinetics means little for bulky precursors. r²SCAN+rVV10 would make this slab a magnet, so for states with a moment it ran without spin, and rev-vdW-DF2's change with spin was added. ", "network": "The steps were listed by rule: the loss of each ligand, the scissions of small fragments, chosen transfers of H and of ligands, and the ways to volatile products. A step outside that list may be faster. A metal complex or silane that any of our cycles doses is taken only in the pose in which it lands, even where a step makes it on the face. Some have a form that is lower by 0.2 to about 2 eV, so such a step can be far too slow. A larger ligand breaks down only by the one or two routes that a rough search with the learned potential PET-MAD found easiest, and takes H in one order. That choice matters: for one Ru precursor, adding other cycles' carbon fragments cut the growth 7 to 600 times, and the precursor's own deposition thousands of times. The co-reactant by itself runs on all this cycle's steps, which depend on the precursor's ligands, so its own deposit, and whether growth counts as self-limited, can differ greatly between cycles on one face.", "rates": "Harmonic transition-state theory, on the adsorbates' own modes less a saddle's lowest, with those under 50 cm⁻¹ raised to that, and ideal gases with their full entropy. There's no tunnelling, and equivalent paths count once. Diffusion and a molecule's landing in its adsorbed state are assumed to have no barrier. An atom joins or leaves a solid, with no barrier, as a bare adatom. On a flat face a lone one usually lies well above the solid, so the last ligand may leave more easily at a real step or island. A metal atom can also do so with one of the face's O, as at a kink, and in a further run with one halogen. Either can give etching, which may or may not be real. Where DFT's layers of a compound film's own elements, or of Al or Zn, gather into islands, atoms also pass straight between those and the solids, which can speed etching as well as growth, though a step's values are a lone adatom's. Other atoms first have to leave theirs.", "simulation": "Our own mean-field rate equations, with 15 sites a nm² and nothing fitted to measurements, ran from the clean face for up to 100 cycles. Residues can go on building up for thousands, so even a growth that isn't marked as still changing may later fall, or stop. By-products never return, one with a metal, Si or B but no C or H leaves no faster than its vapour pressure in that functional allows (where it isn't also a reactant, and the calculated solids and 100 Pa of O2 can make it up; RPBE's is often many powers of ten above the others', and can give false etching), and the face keeps its structure. In a cycle, residues stay on top and block the face, and a solid that their chemical potentials favour is only noted. The precursor was also run by itself, on the steps that all its cycles on this face share, and once more with its metal's carbides, nitrides, oxides and phosphides free to grow and one atomic layer of the film within reach. Any carbon of its own can also become graphite, with no barrier, in a third such run, and in no other. In those three its own O, and its N except on a nitride, are crowded as its other fragments are. No other solid has a surface of its own, so the model can miss the growth of an oxide that ends a real window. The cycles ended sooner only where they repeated exactly, or were very slow to integrate. Any others are marked as still changing if their deposit varied by over 5% plus 0.005 atoms a nm² in the last 30, unless they swing. A swing's mean can depend on the time steps. The metal and each calculated compound of the film's two elements can grow, with no barrier to nucleation or to mixing, though a bare metal atom reaches a compound only through its pure solid, and one atomic layer of the earlier film can react in each cycle, or in the whole of a reactant's run by itself. Many windows rest on that depth. Bare foreign adatoms that are under 1e-20 a site name no solid, unless the face also holds islands of them, or bare carbon chains. A gas whose solids weren't calculated is assumed to have another halide's vapour pressure: RuCl3 takes RuI3's. In rev-vdW-DF2 at 300 °C, 37 pairs of one metal's like chlorides, bromides and iodides, of which at least one was under 100 Pa, differed by a mean 0.8 powers of ten (6% of the free energy of vaporisation), and Mo's and Rh's fluorides by up to 4.", "crowding": "A fragment's binding weakens as in DFT's layers of it, or of one with the same two or more atoms other than H, and steeply beyond the densest, which a small cell can make too sharp for a large ligand. Any other, and NH3, is raised by the layer's spreading pressure times its van der Waals footprint, and if it's volatile by at most its binding. Any attraction in DFT's layers is left out, unless single atoms gather into islands. A gas with a calculated vapour pressure counts as volatile above 1e-4 Pa, a sharp switch that can itself start or stop the growth. Only this cycle's own layers lend their curves, so another cycle on this face may crowd the same fragment differently. A molecule that may lie on top of the layer takes almost no room, so one that evaporates slowly can pile up past a layer. A metal complex's saddle is raised as its reactants are, and any other by the mean of its two sides. There are no hydrogen bonds between unlike species, so NH3 and H2O are hindered too much. In 5678 of our rev-vdW-DF2 calculations of a fragment or a saddle in a layer of another, made after this rule was chosen, the mean rise was 0.52 eV, and 0.80 eV by this rule, whose mean error was 0.50 eV (77% of the rises' mean size). 40% of those layers were of O, CO, Cl or F, and 75% on pure metals. A full layer can jam, since a step's products need their whole size in it, which can give a false lack of growth. Growth can be very sensitive to those sizes: making one residue 7% smaller cut one cycle's a hundredfold, and giving fragments that differ only in H their own sizes, in place of one, moved some onsets by over 200 K, in several functionals alike. The model also assumes that H crowds only H, that bare metal atoms crowd only each other, that a co-reactant's own O, N, halogen, Si, B, Al or Zn species crowd only each other (but for O beside a halide or oxide precursor), and that all the rest crowd each other. In DFT's layers those groups do crowd each other. The assumption stands in for a real layer's defects and for reactions on top of it, so the groups' amounts can add up to more than a real face holds. One further run has a single group. Where a layer was calculated in two cells, and its lone fragment binds more strongly in the wider one than in the narrower, that gain is left out, as is any smaller repulsion."}, "checks_against_measurements": ["This model missed our pass mark against published processes (70% of each outcome right, and temperatures within 50 K, better than guessing their median and 75% in order). So did an earlier version, whose cases guided its changes. It ran at its own doses, on flat faces, and is fitted to no case, but wasn't built blind to any. Growth counted, self-limited or not, at any temperature that the paper tried, unless one foreign solid stayed favoured. The figures are rev-vdW-DF2's. Its new cases are too few for a pass. Of 6 processes that grew the metal, it grew it in 3, but all of those are just old cases with one more dose. In 6 that grew an oxide or a nitride, it grew no metal, but nothing else either. For 7 precursors, its temperatures of decomposition were a mean 219 K from the published ones (42% of the absolute temperature; +162 K with its sign), or 120 K (23%; +40 K) if their carbon can become graphite, against 85 K for guessing their median. Many of the published ones are only upper bounds, and one is disputed. On the old cases, which are no test of the changes, it grew the metal in 19 of the 24 that did (RPBE in 4, and rev-vdW-DF2 in 2 if every adsorbate crowds every other), and wrongly in 3 of the 11 that didn't. It was off by 78 K (16%; +58 K) in 18 lowest reported temperatures of growth, against 47 K for guessing, and by 267 K (50%; +255 K) in 8 of decomposition, or 126 K (24%; +37 K) with graphite, against 86 K. Temperatures outside 50 to 650 °C count as those ends, and without graphite 9 of the 15 precursors didn't decompose below 650 °C. Most of the processes that grew the metal burn the ligands of Ru, Rh or Ir, and none confirms the model's growth from a chloride, or of a silicide or an aluminide.", "The model also missed our pass mark on published processes for Co, Cu, Ni, Pt, W and four nitrides, with no silicide or aluminide among them. They were listed beforehand, but the model was then changed after runs on closely related cycles, and a few weren't calculated. In rev-vdW-DF2 it grew the metal in 13 of 15 that did (7 if every adsorbate crowds every other, and 4 in RPBE), though two of those were only a Cu precursor's own decomposition. The count stayed at 13 until more of nitrogen's steps were added, which made it 14, but that came after these results had been seen, so the gain is no test. It grew the metal in just 2 of 12 more that had been set aside as poorer tests. It grew a conducting nitride in 2 of 10 that did, and only from 450 °C. Of 28 that gave an oxide, another nitride or nothing, it wrongly grew the conductor in 11 (4 with that crowding), and nothing in 14. With O₂ or O₃ as the only co-reactant, all 12 processes of Co, Cu, Ni and W really gave oxides, but it gave the metal in 7. It was off by a mean 122 K (23% of the absolute temperature; +89 K with its sign) in 11 lowest reported temperatures of growth, most of all on the nitrides, against 79 K for guessing their median. In 11 temperatures of decomposition, many only bounds and none on Cu or Ni, it was off by 264 K (51%; +264 K), or 135 K (26%; +84 K) with graphite, against 66 K. Those figures count as 650 °C the 2 that didn't grow below that, and the 7 that didn't decompose (1 with graphite).", "Against the tabulated enthalpies of 26 whole reactions of 12 precursors (halides, carbonyls and RuO₄), for each molecule of precursor, the mean absolute error was 1.57 eV (47% of the mean size) in rev-vdW-DF2, 1.59 (47%) in r²SCAN+rVV10, 1.94 (57%) in optB88-vdW and 1.76 (52%) in RPBE. Every one was too far uphill in every method, so the methods' spread doesn't show this error. VASP repeated three of them in all but RPBE, and was a further 0.05 to 0.36 eV uphill (2% to 13% of the error). In rev-vdW-DF2, 93 differences between them of over 0.3 eV (5.1 on average) were 15% off, and 95% had the right sign. So rev-vdW-DF2 missed our pass mark (0.5 eV and 15%). For 3 that burn two precursors' ligands, the mean absolute error was 5.53 eV (8.9% of the mean size) in rev-vdW-DF2, 4.46 (7.1%) in r²SCAN+rVV10, 5.67 (9.1%) in optB88-vdW and 4.88 (7.8%) in RPBE. So rev-vdW-DF2 missed our pass mark (the same).", "Against 15 barriers of small molecules on Ru, Rh, Ir and NiAl, derived from measurements (three are those of functionals that match molecular beams, one of them RPBE), the mean absolute error was 0.41 eV (46% of the mean size) in rev-vdW-DF2, 0.50 (55%) in r²SCAN+rVV10, 0.35 (39%) in optB88-vdW and 0.16 (18%) in RPBE. On average rev-vdW-DF2 put the 7 from the gas 0.56 eV (77%) too low, the 5 splittings on the surface 0.29 eV (31%) too low and the 3 recombinations 0.28 eV (22%) too high. In rev-vdW-DF2, 29 differences between them of over 0.2 eV (0.87 on average) were 58% off, and 86% had the right sign. So rev-vdW-DF2 missed our pass mark (0.2 eV and 25%, with differences under 50% off and 85% right in sign). RPBE met it. Trends between faces are barely tested. No measured case had a halogen, a precursor or a large ligand, or was on Mo or a silicide.", "Against 9 binding energies of H, O and small molecules on Ru, Rh and Ir, derived from measurements, the mean absolute error was 0.33 eV (29% of the mean size) in rev-vdW-DF2, 0.49 (43%) in r²SCAN+rVV10, 0.33 (29%) in optB88-vdW and 0.29 (25%) in RPBE. In rev-vdW-DF2, all of them were too strong. RPBE's error is mostly that of NH₃ and two alkanes, which it binds too weakly or not at all. In rev-vdW-DF2, 7 differences between them of over 0.2 eV (0.61 on average) were 25% off, and 100% had the right sign. So rev-vdW-DF2 missed our pass mark (0.2 eV and 25%, with differences under 50% off and 85% right in sign). Trends between faces are barely tested. No measured case had a halogen, a precursor or a large ligand, or was on Mo or a compound."], "this_network": {"fragments": 128, "steps": {"with a saddle": 166, "with no saddle on their lowest proposed path": 4, "with an estimated top": 5, "dropped, since a fragment of theirs falls apart by itself": 2}, "layers": 16}, "how_steps_are_given": "Each functional's list is the reaction energy and the barrier (electronic, in eV), and log10 of the rate constant per second at 200, 300 and 400 °C. All are for the bare face, and count from reactants that lie apart, so crowding changes them. A rate is the constant times each reactant's coverage, and a landing's is for one site at its dose's pressure. The bonds and the prefactor are rev-vdW-DF2's, and the prefactor goes with the electronic barrier at 300 °C. The lists of fastest steps rank only scissions, chosen transfers and desorption, and not additions or most other reverse steps, which may be faster.", "cycle": {"simulation": "rev-vdW-DF2's at 350 °C", "outcome": "self-limited growth, off the film's composition, with solid C favoured", "its last cycle's balance for each Ru atom, to two figures, without traces but with side reactions, which an endless supply of gas can make huge": "Ru(acac)3(g) + 4.3 Al(CH3)2Cl(g) → 0.0085 Ru4Al13(s) + 0.96 RuAl2(s) + 0.74 Al(acac)Cl2(g) + 0.22 AlH2(acac)(g) + 0.85 Al(CH3)Cl2(g) + 0.34 AlCl3(g) + 0.12 AlCl(g) + 0.38 CH3CHCH2(g) + 0.69 CHCCCH(g) + 0.97 C2H4(g) + 0.39 C2H2(g) + 4 CO(g) + 0.17 CH3(g) + 7.1 CH4(g)", "doubt": "For its gases to leave at 350 °C, the model's crowding has to weaken their binding: CHCCCH's by at least 1.7 eV and AlH2(acac)'s by at least 1.4 eV. On a real face they may stay, or react in another way.", "route": "One closed route along that cycle's net flows, for one unit of RuAl2. Others run beside it, so its net reaction needn't be the balance.", "net": {"reaction": "Ru(acac)3(g) + 4 Al(CH3)2Cl(g) + 17/2 H2(g) → RuAl2(s) + Al(acac)Cl2(g) + Al(CH3)Cl2(g) + 4 CO(g) + 13 CH4(g)", "electronic energy, and free energy at 200, 300 and 400 °C with each gas at 1 bar, in eV": {"rev-vdW-DF2": [-9.13, -11.7, -12.41, -13.06], "r²SCAN+rVV10": [-9.79, -12.36, -13.07, -13.73], "optB88-vdW": [-8.81, -11.39, -12.1, -12.75], "RPBE": [-11.34, -13.92, -14.62, -15.28]}, "agreement": "The functionals agree on the sign at 300 °C, where they differ by up to 2.52 eV, or 19% of its mean size.", "by_other_methods": {"about": "Enthalpy at 298 K, partly from measurement. The gases and the solid's free atoms are in each method, in Gaussians, with rev-vdW-DF2's vibrations. The atoms condense by their elements' measured enthalpies of sublimation (CRC Handbook, 2000), and a compound forms from its elements in rev-vdW-DF2. It has no spin–orbit coupling, whose lowering of a heavy atom would put deposition further downhill. No rate or simulation uses it. Against the tabulated enthalpies of 12 reductions of gaseous halides and oxides by H₂, the mean absolute error was 0.46 eV (20% of the mean size) in ωB97M-V, 0.55 (23%) in ωB97M(2) and 0.35 (15%) in CCSD(T). So ωB97M-V missed our pass mark (0.5 eV and 15%). On the 26 reactions by which the slabs' methods were checked, the mean absolute error was 0.72 eV (21% of the mean size) in ωB97M-V, 0.85 (25%) in ωB97M(2) and 0.32 (9.4%) in CCSD(T). On the 3 that burn ligands, the mean absolute error was 1.68 eV (2.7% of the mean size) in ωB97M-V, 1.68 (2.7%) in ωB97M(2) and 0.32 (2.1%) in CCSD(T) (on the 1 that gave a value). No scored case had Rh or Ir.", "enthalpy_at_25_°C_eV": {"ωB97M-V": -10.22, "ωB97M(2)": -10.15}}}, "doses": [{"dose": "Ru(acac)3", "sum": "Ru(acac)3(g) + 3 Al* + 2 C* → RuAl2(s) + Al(acac)* + 2 CCCC* + 4 CO(g) + 7 H2(g)", "steps": [{"step": "Ru(acac)3(g) → Ru(acac)3*", "rev-vdW-DF2": [-3.98, 0.0, 3.6, 3.6, 3.5], "r²SCAN+rVV10": [-4.4, 0.0, 3.6, 3.6, 3.5], "optB88-vdW": [-4.01, 0.0, 3.6, 3.6, 3.5], "RPBE": [0.01, 0.01, -5.8, -5.8, -5.7]}, {"step": "Ru(acac)3* → Ru(acac)2* + acac*", "rev-vdW-DF2": [-1.2, 0.38, 8.3, 9.0, 9.5], "r²SCAN+rVV10": [-1.26, 0.37, 8.4, 9.1, 9.6], "optB88-vdW": [-0.9, 0.5, 6.9, 7.9, 8.5], "RPBE": [-0.43, 0.23, 9.8, 10.2, 10.6], "bonds_at_the_saddle": "Ru–O 3.01 Å", "log10_prefactor": 12.3}, {"step": "Ru(acac)2* → Ru(CH3C(O)CHC(CH2)O)(acac)* + H*", "rev-vdW-DF2": [-0.44, 0.66, 9.2, 10.3, 11.1], "r²SCAN+rVV10": [-0.42, 0.66, 9.2, 10.3, 11.1], "optB88-vdW": [-0.51, 0.58, 10.1, 11.0, 11.7], "RPBE": [-1.0, 0.08, 13.0, 13.1, 13.1], "bonds_at_the_saddle": "C–H 1.44 Å", "log10_prefactor": 16.1}, {"step": "Ru(CH3C(O)CHC(CH2)O)(acac)* → Ru(acac)* + CH3C(O)CHC(CH2)O*", "rev-vdW-DF2": [0.06, 0.71, 5.4, 6.8, 7.7], "r²SCAN+rVV10": [0.02, 0.62, 6.4, 7.6, 8.4], "optB88-vdW": [0.19, 0.72, 5.3, 6.7, 7.6], "RPBE": [0.53, 0.56, 6.8, 7.8, 8.6], "bonds_at_the_saddle": "Ru–O 2.92 Å", "log10_prefactor": 13.0}, {"step": "Ru(acac)* → Ru(CH3C(O)CHC(CH2)O)* + H*", "rev-vdW-DF2": [-0.5, 0.27, 11.1, 11.3, 11.5], "r²SCAN+rVV10": [-0.69, 0.17, 12.1, 12.1, 12.2], "optB88-vdW": [-0.34, 0.36, 10.1, 10.5, 10.8], "RPBE": [-0.29, 0.46, 9.0, 9.6, 10.0], "bonds_at_the_saddle": "C–H 1.44 Å", "log10_prefactor": 13.6}, {"step": "Ru(CH3C(O)CHC(CH2)O)* → Ru* + CH3C(O)CHC(CH2)O*", "rev-vdW-DF2": [0.28, 0.7, 5.6, 6.9, 7.9], "r²SCAN+rVV10": [0.34, 0.7, 5.5, 6.9, 7.8], "optB88-vdW": [0.21, 0.61, 6.5, 7.7, 8.5], "RPBE": [0.36, 0.79, 4.6, 6.1, 7.2], "bonds_at_the_saddle": "Ru–O 2.33 Å", "log10_prefactor": 13.1}, {"step": "Al* + acac* → Al(acac)*", "note": "Its top is the highest of several saddles.", "rev-vdW-DF2": [-0.43, 0.76, 5.5, 6.9, 7.9], "r²SCAN+rVV10": [-0.45, 0.84, 4.6, 6.2, 7.2], "optB88-vdW": [-0.59, 0.73, 5.8, 7.1, 8.1], "RPBE": [-1.57, 0.79, 5.2, 6.7, 7.7], "bonds_at_the_saddle": "Al–O 2.69 Å", "log10_prefactor": 13.6}, {"step": "CH3C(O)CHC(CH2)O* → CH2C(O)CHC(CH2)O* + H*", "times": "2", "rev-vdW-DF2": [-0.16, 0.41, 9.8, 10.3, 10.7], "r²SCAN+rVV10": [-0.25, 0.29, 11.1, 11.4, 11.6], "optB88-vdW": [-0.07, 0.53, 8.6, 9.3, 9.8], "RPBE": [0.04, 0.47, 9.2, 9.8, 10.2], "bonds_at_the_saddle": "C–H 1.42 Å", "log10_prefactor": 13.9}, {"step": "CH2C(O)CHC(CH2)O* → CH2C(O)CHC(CH)O* + H*", "times": "2", "rev-vdW-DF2": [-0.18, 0.29, 11.3, 11.6, 11.8], "r²SCAN+rVV10": [-0.35, 0.21, 12.2, 12.4, 12.5], "optB88-vdW": [-0.13, 0.35, 10.6, 11.1, 11.4], "RPBE": [-0.26, 0.22, 12.1, 12.3, 12.4], "bonds_at_the_saddle": "C–H 1.61 Å", "log10_prefactor": 14.2}, {"step": "CH2C(O)CHC(CH)O* → CH2CCHC(CH)O* + O*", "times": "2", "rev-vdW-DF2": [-0.4, 0.85, 4.6, 6.1, 7.1], "r²SCAN+rVV10": [-0.44, 0.8, 5.2, 6.5, 7.5], "optB88-vdW": [-0.42, 0.88, 4.3, 5.8, 6.9], "RPBE": [-0.23, 0.94, 3.6, 5.2, 6.4], "bonds_at_the_saddle": "C–O 1.91 Å", "log10_prefactor": 13.5}, {"step": "CH2CCHC(CH)O* → CH2CCHCO* + CH*", "times": "2", "rev-vdW-DF2": [-0.32, 0.49, 8.3, 9.2, 9.8], "r²SCAN+rVV10": [-0.53, 0.4, 9.3, 10.0, 10.5], "optB88-vdW": [-0.2, 0.56, 7.6, 8.6, 9.3], "RPBE": [-0.36, 0.5, 8.3, 9.1, 9.8], "bonds_at_the_saddle": "C–C 1.99 Å", "log10_prefactor": 13.5}, {"step": "CH2CCHCO* → CHCCHCO* + H*", "times": "2", "rev-vdW-DF2": [-0.62, 0.08, 13.0, 13.0, 13.1], "r²SCAN+rVV10": [-0.71, 0.07, 13.0, 13.1, 13.1], "optB88-vdW": [-0.58, 0.12, 12.5, 12.6, 12.7], "RPBE": [-0.58, 0.1, 12.7, 12.8, 12.9], "bonds_at_the_saddle": "C–H 1.47 Å", "log10_prefactor": 13.7}, {"step": "CHCCHCO* → CHCCH* + CO*", "times": "2", "rev-vdW-DF2": [-0.19, 0.71, 6.3, 7.6, 8.5], "r²SCAN+rVV10": [-0.2, 0.75, 5.9, 7.3, 8.2], "optB88-vdW": [-0.2, 0.71, 6.3, 7.6, 8.5], "RPBE": [-0.5, 0.47, 8.9, 9.7, 10.3], "bonds_at_the_saddle": "C–C 1.81 Å", "log10_prefactor": 13.9}, {"step": "CHCCH* → CHCC* + H*", "times": "2", "rev-vdW-DF2": [-0.28, 0.6, 8.1, 9.0, 9.7], "r²SCAN+rVV10": [-0.42, 0.56, 8.5, 9.4, 10.0], "optB88-vdW": [-0.26, 0.63, 7.8, 8.8, 9.5], "RPBE": [-0.22, 0.66, 7.4, 8.5, 9.3], "bonds_at_the_saddle": "C–H 1.53 Å", "log10_prefactor": 14.3}, {"step": "CHCC* → CCC* + H*", "times": "2", "rev-vdW-DF2": [0.17, 0.91, 4.9, 6.4, 7.4], "r²SCAN+rVV10": [0.06, 0.89, 5.1, 6.6, 7.6], "optB88-vdW": [0.23, 0.98, 4.1, 5.7, 6.9], "RPBE": [0.24, 0.98, 4.1, 5.8, 6.9], "bonds_at_the_saddle": "C–H 1.55 Å", "log10_prefactor": 14.4}, {"step": "CH* → C* + H*", "times": "2", "rev-vdW-DF2": [-0.02, 0.95, 4.3, 5.9, 7.0], "r²SCAN+rVV10": [-0.11, 0.96, 4.2, 5.8, 6.9], "optB88-vdW": [0.02, 1.0, 3.8, 5.5, 6.6], "RPBE": [0.03, 1.01, 3.7, 5.4, 6.6], "bonds_at_the_saddle": "C–H 1.61 Å", "log10_prefactor": 14.3}, {"step": "CCC* + C* → CCCC*", "times": "2", "rev-vdW-DF2": [0.07, 1.35, -1.5, 1.0, 2.8], "r²SCAN+rVV10": [0.18, 1.47, -2.8, 0.0, 1.9], "optB88-vdW": [0.06, 1.36, -1.6, 0.9, 2.7], "RPBE": [0.12, 1.35, -1.5, 1.0, 2.8], "bonds_at_the_saddle": "C–C 1.96 Å", "log10_prefactor": 12.9}, {"step": "C* + O* → CO*", "times": "2", "rev-vdW-DF2": [0.01, 1.74, -5.5, -2.3, 0.0], "r²SCAN+rVV10": [0.24, 1.99, -8.2, -4.5, -1.9], "optB88-vdW": [-0.01, 1.74, -5.5, -2.3, 0.0], "RPBE": [-0.45, 1.68, -4.8, -1.7, 0.5], "bonds_at_the_saddle": "C–O 1.71 Å", "log10_prefactor": 13.0}, {"step": "CO* → CO(g)", "times": "4", "rev-vdW-DF2": [2.26, 2.26, -7.7, -3.7, -0.9], "r²SCAN+rVV10": [2.42, 2.42, -9.4, -5.1, -2.1], "optB88-vdW": [2.2, 2.2, -7.1, -3.2, -0.5], "RPBE": [1.9, 1.9, -3.9, -0.5, 1.8], "log10_prefactor": 16.2}, {"step": "2 H* → H2*, with no saddle by assumption", "times": "7", "note": "Many starts of H2* fell apart as they relaxed on the learned potential PET-MAD, so the simulation lets it split and rejoin with no saddle, beside any path that has one. DFT didn't test that.", "reaction_energy_eV": {"rev-vdW-DF2": 0.52, "r²SCAN+rVV10": 0.66, "optB88-vdW": 0.5, "RPBE": 0.49}}, {"step": "H2* → H2(g)", "times": "7", "rev-vdW-DF2": [0.78, 0.78, 6.4, 7.8, 8.7], "r²SCAN+rVV10": [0.94, 0.94, 4.7, 6.4, 7.5], "optB88-vdW": [0.69, 0.69, 7.4, 8.6, 9.4], "RPBE": [0.56, 0.56, 8.7, 9.7, 10.4], "log10_prefactor": 14.7}, {"step": "Ru* → Ru(s)", "reaction_energy_eV": {"rev-vdW-DF2": -1.53, "r²SCAN+rVV10": -1.58, "optB88-vdW": -1.46, "RPBE": -1.42}}, {"step": "1/2 Ru(s) + Al* → 1/2 RuAl2(s)", "times": "2", "reaction_energy_eV": {"rev-vdW-DF2": -0.15, "r²SCAN+rVV10": -0.28, "optB88-vdW": -0.12, "RPBE": -0.4}}]}, {"dose": "Al(CH3)2Cl", "sum": "Al(acac)* + 4 Al(CH3)2Cl(g) → Al(acac)Cl2(g) + Al(CH3)Cl2(g) + 3 Al(CH3)* + CCCC* + 6 H2(g)", "steps": [{"step": "Al(CH3)2Cl(g) → Al(CH3)2Cl*", "times": "4", "rev-vdW-DF2": [-1.94, 0.0, 4.7, 4.9, 4.8], "r²SCAN+rVV10": [-2.24, 0.0, 4.0, 4.8, 4.8], "optB88-vdW": [-1.89, 0.0, 4.5, 4.9, 4.8], "RPBE": [-0.85, 0.0, 4.9, 4.9, 4.8]}, {"step": "Al(CH3)2Cl* → Al(CH3)2* + Cl*", "times": "4", "note": "Its lowest proposed path had no saddle. Any further barrier is the height of a pose on that path over the lowest one.", "rev-vdW-DF2": [-0.09, 0.0, 13.0, 12.9, 12.8], "r²SCAN+rVV10": [-0.1, 0.0, 13.0, 13.1, 13.1], "optB88-vdW": [-0.02, 0.01, 12.5, 12.4, 12.4], "RPBE": [-0.02, 0.15, 11.0, 11.2, 11.4], "log10_prefactor": 12.9}, {"step": "Al(acac)* + Cl* → Al(acac)Cl*", "rev-vdW-DF2": [-0.51, 0.02, 12.4, 12.4, 12.4], "r²SCAN+rVV10": [-0.64, 0.01, 12.5, 12.5, 12.5], "optB88-vdW": [-0.42, 0.0, 12.8, 12.8, 12.7], "RPBE": [0.49, 0.49, 6.4, 7.1, 7.6], "bonds_at_the_saddle": "Al–Cl 2.69 Å", "log10_prefactor": 12.6}, {"step": "Al(acac)Cl* + Cl* → Al(acac)Cl2*", "rev-vdW-DF2": [-0.01, 0.19, 10.6, 11.1, 11.4], "r²SCAN+rVV10": [0.14, 0.33, 9.1, 9.9, 10.4], "optB88-vdW": [-0.11, 0.12, 11.3, 11.7, 11.9], "RPBE": [-0.15, 0.09, 11.6, 11.9, 12.1], "bonds_at_the_saddle": "Al–Cl 2.66 Å", "log10_prefactor": 12.7}, {"step": "Al(acac)Cl2* → Al(acac)Cl2(g)", "rev-vdW-DF2": [2.42, 2.42, -5.8, -1.4, 1.7], "r²SCAN+rVV10": [2.61, 2.61, -7.9, -3.1, 0.2], "optB88-vdW": [2.32, 2.32, -4.8, -0.5, 2.4], "RPBE": [0.04, 0.04, 13.0, 13.1, 13.1], "log10_prefactor": 19.9}, {"step": "Al(CH3)2* → Al(CH3)* + CH3*", "times": "4", "note": "Its lowest proposed path had no saddle. Any further barrier is the height of a pose on that path over the lowest one.", "rev-vdW-DF2": [-0.22, 0.0, 12.2, 12.2, 12.2], "r²SCAN+rVV10": [-0.26, 0.0, 12.2, 12.2, 12.2], "optB88-vdW": [-0.15, 0.0, 12.2, 12.2, 12.2], "RPBE": [-0.13, 0.0, 12.2, 12.2, 12.2], "log10_prefactor": 12.2}, {"step": "Al(CH3)* + Cl* → Al(CH3)Cl*", "rev-vdW-DF2": [0.1, 0.18, 10.5, 10.9, 11.1], "r²SCAN+rVV10": [0.11, 0.2, 10.2, 10.6, 10.9], "optB88-vdW": [0.05, 0.14, 10.9, 11.2, 11.4], "RPBE": [-0.01, 0.11, 11.3, 11.5, 11.6], "bonds_at_the_saddle": "Al–Cl 2.59 Å", "log10_prefactor": 12.4}, {"step": "Al(CH3)Cl* + Cl* → Al(CH3)Cl2*", "rev-vdW-DF2": [0.02, 0.14, 10.7, 10.9, 11.1], "r²SCAN+rVV10": [0.03, 0.1, 11.2, 11.3, 11.4], "optB88-vdW": [-0.05, 0.1, 11.2, 11.3, 11.4], "RPBE": [-0.02, 0.22, 9.9, 10.3, 10.6], "bonds_at_the_saddle": "Al–Cl 2.36 Å", "log10_prefactor": 12.2}, {"step": "Al(CH3)Cl2* → Al(CH3)Cl2(g)", "rev-vdW-DF2": [2.13, 2.13, -4.7, -1.0, 1.7], "r²SCAN+rVV10": [2.42, 2.42, -7.8, -3.5, -0.5], "optB88-vdW": [2.11, 2.11, -4.5, -0.8, 1.8], "RPBE": [1.07, 1.07, 6.6, 8.4, 9.6], "log10_prefactor": 17.8}, {"step": "CH3* → CH2* + H*", "times": "4", "rev-vdW-DF2": [-0.27, 0.3, 10.8, 11.2, 11.5], "r²SCAN+rVV10": [-0.37, 0.31, 10.6, 11.1, 11.4], "optB88-vdW": [-0.24, 0.33, 10.4, 10.9, 11.2], "RPBE": [-0.24, 0.32, 10.6, 11.1, 11.4], "bonds_at_the_saddle": "C–H 1.59 Å", "log10_prefactor": 13.8}, {"step": "CH2* → CH* + H*", "times": "4", "rev-vdW-DF2": [-0.67, 0.2, 11.9, 12.1, 12.3], "r²SCAN+rVV10": [-0.82, 0.18, 12.1, 12.3, 12.4], "optB88-vdW": [-0.6, 0.26, 11.2, 11.5, 11.8], "RPBE": [-0.61, 0.24, 11.5, 11.7, 12.0], "bonds_at_the_saddle": "C–H 1.40 Å", "log10_prefactor": 13.9}, {"step": "CH* → C* + H*", "times": "4", "values": "as above"}, {"step": "2 C* → C2*", "rev-vdW-DF2": [0.73, 1.85, -7.6, -4.2, -1.8], "r²SCAN+rVV10": [0.88, 2.01, -9.4, -5.6, -3.0], "optB88-vdW": [0.63, 1.83, -7.5, -4.1, -1.7], "RPBE": [0.8, 2.12, -10.5, -6.5, -3.8], "bonds_at_the_saddle": "C–C 1.94 Å", "log10_prefactor": 12.0}, {"step": "C2* + C* → CCC*", "rev-vdW-DF2": [0.3, 1.3, -0.9, 1.5, 3.2], "r²SCAN+rVV10": [0.37, 1.39, -1.9, 0.7, 2.5], "optB88-vdW": [0.32, 1.32, -1.2, 1.3, 3.0], "RPBE": [0.2, 1.22, -0.1, 2.1, 3.7], "bonds_at_the_saddle": "C–C 1.98 Å", "log10_prefactor": 12.9}, {"step": "CCC* + C* → CCCC*", "values": "as above"}, {"step": "2 H* → H2*, with no saddle by assumption", "times": "6", "values": "as above"}, {"step": "H2* → H2(g)", "times": "6", "values": "as above"}]}, {"dose": "H2", "sum": "3 Al(CH3)* + 3 CCCC* + 43/2 H2(g) → 3 Al* + 13 CH4(g) + 2 C*", "steps": [{"step": "CCCC* → CCC* + C*", "times": "3", "rev-vdW-DF2": [-0.07, 1.28, 0.2, 2.5, 4.1], "r²SCAN+rVV10": [-0.18, 1.29, 0.1, 2.4, 4.1], "optB88-vdW": [-0.06, 1.31, -0.1, 2.2, 3.9], "RPBE": [-0.12, 1.23, 0.7, 2.9, 4.5], "bonds_at_the_saddle": "C–C 1.96 Å", "log10_prefactor": 13.7}, {"step": "CCC* → C2* + C*", "times": "3", "rev-vdW-DF2": [-0.3, 1.0, 2.8, 4.6, 5.9], "r²SCAN+rVV10": [-0.37, 1.02, 2.6, 4.4, 5.7], "optB88-vdW": [-0.32, 1.0, 2.7, 4.6, 5.9], "RPBE": [-0.2, 1.02, 2.6, 4.4, 5.7], "bonds_at_the_saddle": "C–C 1.98 Å", "log10_prefactor": 13.4}, {"step": "H2(g) → H2*", "times": "43/2", "rev-vdW-DF2": [-0.78, 0.0, 5.8, 5.7, 5.7], "r²SCAN+rVV10": [-0.94, 0.0, 5.8, 5.7, 5.7], "optB88-vdW": [-0.69, 0.0, 5.8, 5.7, 5.7], "RPBE": [-0.56, 0.0, 5.8, 5.7, 5.7]}, {"step": "Al(CH3)* → Al* + CH3*", "times": "3", "rev-vdW-DF2": [0.32, 0.88, 2.7, 4.2, 5.3], "r²SCAN+rVV10": [0.33, 0.97, 1.7, 3.4, 4.7], "optB88-vdW": [0.43, 0.94, 2.0, 3.7, 4.9], "RPBE": [0.76, 1.21, -0.9, 1.3, 2.9], "bonds_at_the_saddle": "Al–C 2.45 Å", "log10_prefactor": 12.0}, {"step": "H2* → 2 H*, with no saddle by assumption", "times": "43/2", "note": "Many starts of H2* fell apart as they relaxed on the learned potential PET-MAD, so the simulation lets it split and rejoin with no saddle, beside any path that has one. DFT didn't test that.", "reaction_energy_eV": {"rev-vdW-DF2": -0.52, "r²SCAN+rVV10": -0.66, "optB88-vdW": -0.5, "RPBE": -0.49}}, {"step": "C2* + H* → CHC*", "times": "3", "rev-vdW-DF2": [-0.3, 0.9, 4.0, 5.7, 6.9], "r²SCAN+rVV10": [-0.21, 0.99, 3.1, 4.9, 6.2], "optB88-vdW": [-0.31, 0.93, 3.7, 5.5, 6.7], "RPBE": [-0.38, 0.82, 4.9, 6.4, 7.5], "bonds_at_the_saddle": "C–H 1.50 Å", "log10_prefactor": 13.6}, {"step": "CHC* + H* → C2H2*", "times": "3", "rev-vdW-DF2": [-0.31, 0.96, 3.9, 5.7, 6.9], "r²SCAN+rVV10": [-0.24, 1.09, 2.5, 4.5, 6.0], "optB88-vdW": [-0.33, 0.98, 3.7, 5.5, 6.8], "RPBE": [-0.37, 0.88, 4.7, 6.3, 7.5], "bonds_at_the_saddle": "C–H 1.53 Å", "log10_prefactor": 14.1}, {"step": "C2H2* → 2 CH*", "times": "3", "rev-vdW-DF2": [-0.08, 1.3, -0.2, 2.2, 3.8], "r²SCAN+rVV10": [-0.22, 1.3, -0.1, 2.2, 3.9], "optB88-vdW": [-0.03, 1.3, -0.2, 2.2, 3.8], "RPBE": [-0.1, 1.32, -0.3, 2.0, 3.7], "bonds_at_the_saddle": "C–C 2.08 Å", "log10_prefactor": 13.6}, {"step": "C* + H* → CH*", "times": "4", "rev-vdW-DF2": [0.02, 0.97, 2.9, 4.8, 6.0], "r²SCAN+rVV10": [0.11, 1.08, 1.9, 3.9, 5.3], "optB88-vdW": [-0.02, 0.98, 2.9, 4.7, 6.0], "RPBE": [-0.03, 0.98, 2.9, 4.7, 6.0], "bonds_at_the_saddle": "C–H 1.61 Å", "log10_prefactor": 13.3}, {"step": "CH* + H* → CH2*", "times": "10", "rev-vdW-DF2": [0.67, 0.87, 3.7, 5.4, 6.5], "r²SCAN+rVV10": [0.82, 0.99, 2.4, 4.3, 5.6], "optB88-vdW": [0.6, 0.87, 3.8, 5.4, 6.6], "RPBE": [0.61, 0.85, 3.9, 5.6, 6.7], "bonds_at_the_saddle": "C–H 1.40 Å", "log10_prefactor": 13.1}, {"step": "CH2* + H* → CH3*", "times": "10", "rev-vdW-DF2": [0.27, 0.57, 6.8, 8.0, 8.7], "r²SCAN+rVV10": [0.37, 0.68, 5.6, 7.0, 7.9], "optB88-vdW": [0.24, 0.57, 6.8, 8.0, 8.7], "RPBE": [0.24, 0.55, 7.0, 8.1, 8.9], "bonds_at_the_saddle": "C–H 1.59 Å", "log10_prefactor": 13.0}, {"step": "CH3* + H* → CH4*", "times": "13", "rev-vdW-DF2": [0.2, 0.79, 5.4, 7.0, 8.2], "r²SCAN+rVV10": [0.37, 0.97, 3.5, 5.5, 6.8], "optB88-vdW": [0.04, 0.73, 6.1, 7.6, 8.7], "RPBE": [-0.13, 0.62, 7.3, 8.6, 9.5], "bonds_at_the_saddle": "C–H 1.55 Å", "log10_prefactor": 14.0}, {"step": "CH4* → CH4(g)", "times": "13", "rev-vdW-DF2": [0.2, 0.2, 11.3, 11.5, 11.6], "r²SCAN+rVV10": [0.25, 0.25, 10.7, 11.0, 11.2], "optB88-vdW": [0.22, 0.22, 11.0, 11.3, 11.4], "RPBE": [-0.13, 0.0, 13.0, 13.1, 13.1], "log10_prefactor": 13.2}]}]}, "competing_reactions": {"fastest_steps_of_each_reactant_and_ligand": {"Ru(acac)3*": [{"step": "Ru(acac)3* → Ru(CH3C(O)CHC(CH2)O)(acac)2* + H*", "rev-vdW-DF2": [-0.62, 0.32, 10.2, 10.5, 10.8], "r²SCAN+rVV10": [-0.81, 0.26, 10.8, 11.0, 11.2], "optB88-vdW": [-0.34, 0.45, 8.8, 9.4, 9.8], "RPBE": [0.42, 0.62, 6.9, 7.9, 8.5], "bonds_at_the_saddle": "C–H 1.46 Å", "log10_prefactor": 13.3}, {"step": "Ru(acac)3* → Ru(acac)2* + acac*", "values": "as above"}, {"step": "Ru(acac)3* + H* → Ru(acac)2* + Hacac*", "note": "Its top isn't a converged saddle, but is held where a learned potential's was.", "rev-vdW-DF2": [-0.41, 1.5, -1.4, 1.3, 3.1], "r²SCAN+rVV10": [-0.29, 1.6, -2.5, 0.4, 2.4], "optB88-vdW": [-0.1, 1.59, -2.3, 0.5, 2.5], "RPBE": [0.32, 1.9, -5.7, -2.3, 0.1], "log10_prefactor": 14.4}, {"step": "Ru(acac)3* → Ru(acac)3(g)", "rev-vdW-DF2": [3.98, 3.98, -20.1, -12.7, -7.5], "r²SCAN+rVV10": [4.4, 4.4, -24.6, -16.4, -10.6], "optB88-vdW": [4.01, 4.01, -20.4, -12.9, -7.7], "RPBE": [-0.01, 0.0, 13.0, 13.1, 13.1], "log10_prefactor": 22.3}], "Al(CH3)2Cl*": [{"step": "Al(CH3)2Cl* → Al(CH3)2* + Cl*", "values": "as above"}, {"step": "Al(CH3)2Cl* → Al(CH3)Cl* + CH3*", "rev-vdW-DF2": [-0.22, 0.09, 11.9, 12.0, 12.1], "r²SCAN+rVV10": [-0.26, 0.11, 11.6, 11.8, 11.9], "optB88-vdW": [-0.12, 0.11, 11.6, 11.8, 11.9], "RPBE": [-0.16, 0.12, 11.5, 11.7, 11.8], "bonds_at_the_saddle": "Al–C 2.32 Å", "log10_prefactor": 12.8}, {"step": "Al(CH3)2Cl* → Al(CH3)2Cl(g)", "rev-vdW-DF2": [1.94, 1.94, -2.1, 1.4, 3.7], "r²SCAN+rVV10": [2.24, 2.24, -5.3, -1.3, 1.5], "optB88-vdW": [1.89, 1.89, -1.6, 1.8, 4.1], "RPBE": [0.85, 0.85, 9.5, 10.9, 11.9], "log10_prefactor": 18.4}], "H2*": [{"step": "H2* → 2 H*", "rev-vdW-DF2": [-0.52, 0.02, 13.0, 13.1, 13.1], "r²SCAN+rVV10": [-0.66, 0.01, 13.0, 13.1, 13.1], "optB88-vdW": [-0.5, 0.03, 13.0, 13.1, 13.1], "RPBE": [-0.49, 0.02, 13.0, 13.1, 13.1], "bonds_at_the_saddle": "H–H 1.18 Å", "log10_prefactor": 13.2}, {"step": "H2* → H2(g)", "values": "as above"}], "acac*": [{"step": "acac* → CH3C(O)CHC(CH2)O* + H*", "rev-vdW-DF2": [-0.18, 0.48, 8.9, 9.6, 10.1], "r²SCAN+rVV10": [-0.32, 0.3, 10.8, 11.2, 11.4], "optB88-vdW": [-0.11, 0.57, 7.9, 8.8, 9.4], "RPBE": [-0.02, 0.64, 7.1, 8.1, 8.8], "bonds_at_the_saddle": "C–H 1.52 Å", "log10_prefactor": 13.8}, {"step": "acac* → CH3CCHC(CH3)O* + O*", "rev-vdW-DF2": [-0.51, 0.51, 8.3, 9.1, 9.8], "r²SCAN+rVV10": [-0.71, 0.58, 7.5, 8.5, 9.2], "optB88-vdW": [-0.53, 0.45, 8.9, 9.6, 10.2], "RPBE": [-0.45, 0.55, 7.8, 8.8, 9.5], "bonds_at_the_saddle": "C–O 1.94 Å", "log10_prefactor": 13.6}, {"step": "acac* → CH3C(CH)O* + CH3CO*", "rev-vdW-DF2": [-0.35, 0.74, 6.1, 7.4, 8.3], "r²SCAN+rVV10": [-0.51, 0.77, 5.7, 7.1, 8.1], "optB88-vdW": [-0.3, 0.77, 5.8, 7.1, 8.1], "RPBE": [-0.47, 0.64, 7.1, 8.3, 9.1], "bonds_at_the_saddle": "C–C 1.81 Å", "log10_prefactor": 13.9}], "CH3*": [{"step": "CH3* → CH2* + H*", "values": "as above"}, {"step": "CH3* → CH3(g)", "rev-vdW-DF2": [2.2, 2.2, -6.2, -2.2, 0.5], "r²SCAN+rVV10": [2.17, 2.17, -5.8, -1.9, 0.8], "optB88-vdW": [2.08, 2.08, -4.8, -1.1, 1.5], "RPBE": [1.58, 1.58, 0.4, 3.2, 5.2], "log10_prefactor": 17.1}]}, "the_precursor_alone": {"about": "One dose and purge of the precursor on the clean face at 400 °C, in rev-vdW-DF2's simulation.", "gases_given_off_less_taken_up_per_nm2": {"H2(g)": 19, "CO(g)": 11, "Ru(acac)3(g)": -2.1, "CO2(g)": 0.12}, "left_on_each_nm2": {"CCCC*": 4.0, "Al(acac)*": 0.98, "Al*": 0.15, "CCC*": 0.11, "C*": 0.084}, "one_of_its_routes": "RuAl(s) + Ru(acac)3(g) → 2 Ru(s) + Al(acac)* + 3/2 CCCC* + 4 CO(g) + 7 H2(g)", "steps": [{"step": "Ru(acac)3(g) → Ru(acac)3*", "values": "as above"}, {"step": "Ru(acac)3* → Ru(acac)2* + acac*", "values": "as above"}, {"step": "Ru(acac)2* → Ru(CH3C(O)CHC(CH2)O)(acac)* + H*", "values": "as above"}, {"step": "Ru(CH3C(O)CHC(CH2)O)(acac)* → Ru(acac)* + CH3C(O)CHC(CH2)O*", "values": "as above"}, {"step": "Ru(acac)* → Ru(CH3C(O)CHC(CH2)O)* + H*", "values": "as above"}, {"step": "Ru(CH3C(O)CHC(CH2)O)* → Ru* + CH3C(O)CHC(CH2)O*", "values": "as above"}, {"step": "CH3C(O)CHC(CH2)O* → CH2C(O)CHC(CH2)O* + H*", "times": "2", "values": "as above"}, {"step": "CH2C(O)CHC(CH2)O* → CH2C(O)CHC(CH)O* + H*", "times": "2", "values": "as above"}, {"step": "CH2C(O)CHC(CH)O* → CH2CCHC(CH)O* + O*", "times": "2", "values": "as above"}, {"step": "CH2CCHC(CH)O* → CH2CCHCO* + CH*", "times": "2", "values": "as above"}, {"step": "CH2CCHCO* → CHCCHCO* + H*", "times": "2", "values": "as above"}, {"step": "CHCCHCO* → CHCCH* + CO*", "times": "2", "values": "as above"}, {"step": "CHCCH* → CHCC* + H*", "times": "2", "values": "as above"}, {"step": "CHCC* → CCC* + H*", "times": "2", "values": "as above"}, {"step": "CCC* → C2* + C*", "times": "1/2", "values": "as above"}, {"step": "C2* → 2 C*", "times": "1/2", "rev-vdW-DF2": [-0.73, 1.11, 1.5, 3.5, 4.9], "r²SCAN+rVV10": [-0.88, 1.13, 1.3, 3.4, 4.8], "optB88-vdW": [-0.63, 1.2, 0.5, 2.7, 4.2], "RPBE": [-0.8, 1.32, -0.7, 1.7, 3.4], "bonds_at_the_saddle": "C–C 1.94 Å", "log10_prefactor": 13.3}, {"step": "CH* → C* + H*", "times": "2", "values": "as above"}, {"step": "CCC* + C* → CCCC*", "times": "3/2", "values": "as above"}, {"step": "C* + O* → CO*", "times": "2", "values": "as above"}, {"step": "CO* → CO(g)", "times": "4", "values": "as above"}, {"step": "2 H* → H2*, with no saddle by assumption", "times": "7", "values": "as above"}, {"step": "H2* → H2(g)", "times": "7", "values": "as above"}, {"step": "Ru* → Ru(s)", "values": "as above"}, {"step": "RuAl(s) → Ru(s) + Al*", "reaction_energy_eV": {"rev-vdW-DF2": 0.38, "r²SCAN+rVV10": 0.54, "optB88-vdW": 0.37, "RPBE": 0.63}}, {"step": "Al* + acac* → Al(acac)*", "values": "as above"}]}, "by_thermodynamics": {"about": "Each reactant's most favourable overall reaction by itself or with the film, whatever its rate, among the calculated solids and this network's gases, by rev-vdW-DF2's free energy at 300 °C.", "Ru(acac)3": {"reaction": "4 RuAl(s) + Ru(acac)3(g) → 2 Al2O3(s) + 5 Ru(s) + 39/4 C(s) + 21/4 CH4(g)", "electronic energy, and free energy at 200, 300 and 400 °C with each gas at 1 bar, in eV": {"rev-vdW-DF2": [-19.97, -21.89, -22.2, -22.49], "r²SCAN+rVV10": [-20.81, -22.72, -23.04, -23.33], "optB88-vdW": [-20.87, -22.78, -23.1, -23.39], "RPBE": [-15.9, -17.81, -18.13, -18.42]}, "agreement": "The functionals agree on the sign at 300 °C, where they differ by up to 4.97 eV, or 23% of its mean size."}, "Al(CH3)2Cl": {"reaction": "4/3 RuAl(s) + Al(CH3)2Cl(g) → 2/3 Ru2Al3(s) + 1/3 AlCl3(s) + 1/2 C(s) + 3/2 CH4(g)", "electronic energy, and free energy at 200, 300 and 400 °C with each gas at 1 bar, in eV": {"rev-vdW-DF2": [-1.63, -1.45, -1.41, -1.38], "r²SCAN+rVV10": [-1.81, -1.62, -1.59, -1.55], "optB88-vdW": [-1.58, -1.39, -1.36, -1.32], "RPBE": [-1.16, -0.98, -0.95, -0.91]}, "agreement": "The functionals agree on the sign at 300 °C, where they differ by up to 0.64 eV, or 48% of its mean size."}, "H2": "none"}, "decomposition_in_the_gas": {"method": "Single points in Gaussian bases in our DFT code, on PBE0-D3(BJ) structures, for the single steps that a search with the learned potential OrbMol-v2 found likeliest. Saddles have transition-state theory's rates, and bonds that break without one a ceiling, from rejoining at every collision. The rates are for 10 Pa of the vapour in 100 Pa of N2, and are forward ones alone, so less is lost where the products rejoin. Surfaces, chains and routes of several steps aren't counted, and can be far faster. Against 5 measured rates of silanes' and aluminium alkyls' eliminations at high pressure, the rates were off by a mean factor of 18.1 in ωB97M-V, 19.8 in PBE0-D3(BJ) and 86.0 in r²SCAN-D4. As free-energy barriers, in ωB97M-V, 8 differences between them of over 0.2 eV (0.68 on average) were 29% off, and 100% had the right sign. So ωB97M-V missed our pass mark (tenfold, with differences under 50% off and 85% right in sign). No transition metal's rate was checked, nor the slowing at low pressure. These rates aren't in the simulation.", "Ru(acac)3": {"fastest_at_400_°C": "Ru(acac)3 → Ru(CH3C(O)CHCO)(acac)2 + CH3", "log10 of a ceiling on the calculated channels' forward rate per second at 200, 300 and 400 °C": {"ωB97M-V": [-11.2, -6.0, -2.2], "PBE0-D3(BJ)": [-10.8, -5.5, -1.7], "r²SCAN-D4": [-7.6, -3.1, 0.1], "ωB97M(2)": [-9.3, -4.5, -1.1]}}, "Al(CH3)2Cl": {"fastest_at_400_°C": "Al(CH3)2Cl → Al(CH3)Cl + CH3", "doubts": ["Some of these results are doubtful; see the notes after them."], "log10 of a ceiling on the calculated channels' forward rate per second at 200, 300 and 400 °C": {"ωB97M-V": [-21.8, -14.8, -9.9], "PBE0-D3(BJ)": [-19.4, -12.7, -8.2], "r²SCAN-D4": [-18.0, -11.5, -7.2], "ωB97M(2)": [-21.3, -14.4, -9.6], "CCSD(T)": [-20.6, -13.8, -9.1]}, "notes_on_the_results": {"doubts": ["The splitting of Al2(CH3)4Cl2 isn't counted as decomposition. In ωB97M-V, 0.942% of the formula units in 10 Pa are single Al(CH3)2Cl at 100 °C, and 100% at 400 °C. The total lacks their reactions with each other, and the oligomers' own channels."]}}, "H2": {"fastest_at_400_°C": "H2 → 2 H", "log10 of a ceiling on the calculated channels' forward rate per second at 200, 300 and 400 °C": {"ωB97M-V": [-39.8, -31.6, -25.8], "PBE0-D3(BJ)": [-38.0, -30.1, -24.5], "r²SCAN-D4": [-39.4, -31.3, -25.6], "ωB97M(2)": [-39.8, -31.6, -25.8], "CCSD(T)": [-40.2, -31.9, -26.1]}}}}, "simulated_growth": {"about": "Simulated every 25 °C. Growth is the metal's atoms a nm² in the last cycle, and counts from 0.15. It's unlimited, as in chemical vapour deposition, if it's over 30 or if a dose of the precursor by itself still deposits over a quarter as much after 200 to 1,900 s of it, on the shared steps, which lack any traps or routes that this cycle's add. That deposit may then still be changing, by tenfold or more. What one reactant deposits otherwise is named at about that share, and etching is a net loss of the metal. Such rates assume an endless supply of gas. Self-limited growth needn't be saturated, since the cycle may clear the residues that stop a reactant by itself. A window is where growth is self-limited, the metal's share of the deposit is within 9 at.% of the film's, the precursor doesn't go on depositing with its residues, and no foreign solid is named. One is named only if it's favoured at the end of every dose (in unlimited growth, of the precursor's), among the elements and the incomplete set of compounds, nearly all binary, that were calculated. The face also has to hold over one atom a nm² of each of its foreign elements, even if only in whole ligands, so a solid may be favoured within a window too. Of several, the one that gains most for each of its atoms is named, though another may be more stable. Where the cycles swing, and no solid passes that test in all of them, one that passes it in over half of them is named. Wherever growth passed those tests as self-limited, up to five cycles were also run with the precursor's dose 100 times as long, and likewise with that of any co-reactant with Al or Zn. The precursor's part of a deposit is its metal, and that co-reactant's is all the rest. Unless that part was then under 4.5 atoms a nm², or under 7.5 times the usual growth, whole runs followed with the dose 10 and 100 times as long, and one that swings gives its mean. A rise from one length to the next is steep if each usual dose's length adds over 0.15 atoms a nm², and over a quarter of the usual growth. Growth doesn't count as self-limited where that part passes 45 atoms a nm² (80 for the precursor on a metal, with a co-reactant of Si or B, or with one of Al or Zn where the precursor alone deposits under 0.15) with or after a steep rise, even if it then levels off. Where the hundredfold dose gave under 45, but over 13.5 and over 22.5 times the usual growth, a dose 1,000 times as long was run too, which counts only if its own rise is steep. All those runs start from the clean face, which a longer dose can poison sooner, so a rise can be missed. The amounts are given up to 400 °C, and not for the further runs. All four functionals put every checked deposition from a halide, a carbonyl or RuO4 too far uphill, by about half of its enthalpy's mean size, so a lack of growth, or etching, may be false even where they agree.", "doubt": "As the precursor lands, a ligand already lets go of much of its hold on the metal, so its binding includes that, and its first barriers aren't those of the whole molecule. Whether a search finds such a form is partly chance, and can make similar precursors' binding differ by over 2 eV. The precursor's carbon has no sink in the model's main runs, so any that stays shuts the face, and limits the growth by assumption. A lack of deposition by the precursor alone, or a window's upper end, is therefore no sign that it's stable. In the other limit, if its carbon can also become graphite with no barrier, which may be too easy, the precursor alone first goes on depositing at 500 °C in rev-vdW-DF2. Only bare C atoms and chains become graphite, so any other fragments can jam the face, and delay that by over 100 K. At 275 to 300 °C in rev-vdW-DF2; 300 °C in r²SCAN+rVV10; 275 to 300 °C in optB88-vdW the cycles don't settle, but swing, and their mean is given. Such swings need the model's uniform layer, and may not be real. Whether rev-vdW-DF2 has a window rests on which adsorbates are assumed to crowd each other.", "rev-vdW-DF2": {"outcomes": {"50 °C": "no growth of RuAl, with solid Al2O3 favoured", "75 °C": "no growth of RuAl, with solid C favoured", "100 to 125 °C": "no growth of RuAl, with solid Al2O3 favoured", "150 °C": "no growth of RuAl", "175 °C": "no growth of RuAl, with solid C favoured", "200 to 225 °C": "no growth of RuAl", "250 °C": "no growth of RuAl, with solid Al4C3 favoured", "275 to 350 °C": "self-limited growth, off the film's composition, with solid C favoured", "375 to 500 °C": "self-limited growth, off the film's composition", "525 °C": "self-limited growth, off the film's composition; a dose converts or removes nearly all of the main solid within reach, so the amounts may depend on that assumed depth", "550 to 650 °C": "self-limited growth, off the film's composition"}, "°C": [100, 150, 200, 250, 300, 350, 400], "Ru in a cycle": [0, 0.013, 0, 0.01, 0.81, 1.8, 2.3], "Al in a cycle": [0, 0.026, 0, 0.012, 1.6, 3.7, 4.8], "Ru from the precursor alone, with no sink for its carbon": [0, 0, 0, 0, 0.0058, 0, 0], "Ru from the precursor alone, if its residues can form solids, and its carbon graphite, with no barrier": [0, 0, 0.013, 0, 0, 0, 0], "still_changing_in_the_last_cycle": "100, 150 and 250 °C", "where_the_layer_swings_from_cycle_to_cycle_so_that_the_last_ones'_mean_is_given": "275 to 300 °C", "C left in broken ligands by its first dose": [8.7, 9.1, 12, 12, 12, 11, 17], "at_250_°C_where_the_cycles_give_no_growth": {"left_on_each_nm2": {"Al*": 14, "AlCl*": 8.7, "CCCC*": 2.2, "CCCHCC*": 1.3}, "most_limiting_step": "CH3CHCH2* → CH3CHCH2(g), in the dose and purge of H2. Its barrier on the bare face is 1.37 eV. Made ten times faster both ways, it raises the growth a few cycles later from 0.0091 to 0.037, the most of 33 tried that pile up no residue. Over the last 20 of 200 more cycles the mean growth is 0.17 with that haste, and 0.01 without."}}, "r²SCAN+rVV10": {"outcomes": {"50 to 175 °C": "no growth of RuAl, with solid Al2O3 favoured", "200 to 275 °C": "no growth of RuAl", "300 to 575 °C": "self-limited growth, off the film's composition", "600 to 650 °C": "self-limited growth, off the film's composition, with solid Al4C3 favoured"}, "°C": [100, 150, 200, 250, 300, 350, 400], "Ru in a cycle": [0, 0, 0, 0, 0.35, 0.92, 1.3], "Al in a cycle": [0, 0.021, 0, 0, 0.7, 1.8, 2.8], "Ru from the precursor alone, with no sink for its carbon": [0, 0.013, 0, 0, 0, 0, 0], "Ru from the precursor alone, if its residues can form solids, and its carbon graphite, with no barrier": [0, 0, 0, 0.0085, 0, 0, 0], "still_changing_in_the_last_cycle": "175 to 200 °C", "where_the_layer_swings_from_cycle_to_cycle_so_that_the_last_ones'_mean_is_given": "300 °C", "C left in broken ligands by its first dose": [10, 10, 12, 12, 12, 12, 10], "at_275_°C_where_the_cycles_give_no_growth": {"left_on_each_nm2": {"Al*": 13, "AlCl*": 4.4, "CCCHCC*": 2.1, "AlHCl*": 1.8}}}, "optB88-vdW": {"outcomes": {"50 to 100 °C": "no growth of RuAl, with solid Al2O3 favoured", "125 to 200 °C": "no growth of RuAl", "225 °C": "no growth of RuAl, with solid Al4C3 favoured", "250 °C": "no growth of RuAl, with solid Al2O3 favoured", "275 to 375 °C": "self-limited growth, off the film's composition, with solid C favoured", "400 °C": "self-limited growth, off the film's composition, with solid Al4C3 favoured", "425 °C": "self-limited growth, off the film's composition, with solid C favoured", "450 to 475 °C": "self-limited growth, off the film's composition, with solid Al4C3 favoured", "500 to 525 °C": "self-limited growth, off the film's composition, with solid C favoured", "550 °C": "self-limited growth, off the film's composition, with solid Al4C3 favoured", "575 °C": "self-limited growth, off the film's composition, with solid C favoured", "600 to 650 °C": "self-limited growth, off the film's composition, with solid Al4C3 favoured"}, "°C": [100, 150, 200, 250, 300, 350, 400], "Ru in a cycle": [0, 0.0053, 0, 0.025, 0.89, 1.8, 2.3], "Al in a cycle": [0, 0.011, 0, 0.047, 1.8, 3.7, 4.9], "Ru from the precursor alone, with no sink for its carbon": [0, 0.029, 0, 0, 0, 0, 0], "Ru from the precursor alone, if its residues can form solids, and its carbon graphite, with no barrier": [0, 0, 0.009, 0, 0.0073, 0, 0], "still_changing_in_the_last_cycle": "100, 150, 200 and 250 °C", "where_the_layer_swings_from_cycle_to_cycle_so_that_the_last_ones'_mean_is_given": "275 to 300 °C", "C left in broken ligands by its first dose": [7.9, 8.3, 12, 12, 12, 10, 16], "at_250_°C_where_the_cycles_give_no_growth": {"left_on_each_nm2": {"Al*": 10, "AlCl*": 8.5, "CCCC*": 2.8, "O*": 1.0}, "most_limiting_step": "CH3CHCH2* → CH3CHCH2(g), in the dose and purge of H2. Its barrier on the bare face is 1.27 eV. Made ten times faster both ways, it raises the growth a few cycles later from 0.026 to 0.089, the most of 37 tried that pile up no residue. Over the last 20 of 200 more cycles the mean growth is 0.19 with that haste, and 0.024 without."}}, "RPBE": {"outcomes": {"50 °C": "no growth of RuAl, with solid C favoured", "75 to 225 °C": "no growth of RuAl", "250 to 450 °C": "no growth of RuAl, with solid C favoured", "475 to 650 °C": "no growth of RuAl"}, "°C": [100, 150, 200, 250, 300, 350, 400], "Ru in a cycle": [0, 0, 0, 0, 0, 0, 0], "Al in a cycle": [0, 0.015, 0.015, 0, 0, 0, 0], "Ru from the precursor alone, with no sink for its carbon": [0, 0, 0, 0, 0, 0, 0], "Ru from the precursor alone, if its residues can form solids, and its carbon graphite, with no barrier": [0, 0, 0, 0, 0, 0, 0], "still_changing_in_the_last_cycle": "50 and 150 to 200 °C", "C left in broken ligands by its first dose": [0, 0, 0, 0, 0, 0, 0], "at_400_°C_where_the_cycles_give_no_growth": {"left_on_each_nm2": {"Al*": 12, "AlCl*": 7.1, "C*": 3.5}, "most_limiting_step": "The face is still slowly filling with C, of which the doses remove less than they bring."}}, "rev-vdW-DF2, if every adsorbate crowds every other": {"50 to 125 °C": "no growth of RuAl, with solid Al2O3 favoured", "150 °C": "no growth of RuAl, with solid C favoured", "175 to 250 °C": "no growth of RuAl", "275 to 300 °C": "no growth of RuAl, with solid C favoured", "325 °C": "self-limited growth, with solid C favoured", "350 °C": "self-limited growth, with solid C favoured; a dose converts or removes nearly all of the main solid within reach, so the amounts may depend on that assumed depth", "375 °C": "self-limited growth; a dose converts or removes nearly all of the main solid within reach, so the amounts may depend on that assumed depth", "400 °C": "self-limited growth, off the film's composition", "425 to 450 °C": "self-limited growth, off the film's composition, with solid C favoured", "475 to 525 °C": "self-limited growth, off the film's composition", "550 °C": "self-limited growth", "575 to 650 °C": "self-limited growth; a dose converts or removes nearly all of the main solid within reach, so the amounts may depend on that assumed depth"}, "rev-vdW-DF2, if a metal atom can join or leave the film with one halogen, as at a kink": {"50 °C": "no growth of RuAl, with solid Al2O3 favoured", "75 °C": "no growth of RuAl, with solid C favoured", "100 to 125 °C": "no growth of RuAl, with solid Al2O3 favoured", "150 °C": "no growth of RuAl", "175 °C": "no growth of RuAl, with solid C favoured", "200 to 225 °C": "no growth of RuAl", "250 °C": "no growth of RuAl, with solid Al4C3 favoured", "275 to 350 °C": "self-limited growth, off the film's composition, with solid C favoured", "375 to 500 °C": "self-limited growth, off the film's composition", "525 °C": "self-limited growth, off the film's composition; a dose converts or removes nearly all of the main solid within reach, so the amounts may depend on that assumed depth", "550 to 650 °C": "self-limited growth, off the film's composition"}}, "one_simulated_cycle": {"about": "Cycle 17 of rev-vdW-DF2's simulation at 350 °C, on each nm². Only the largest amounts are given.", "doses": [{"dose": "Ru(acac)3", "gases_given_off_less_taken_up": {"H2(g)": 13, "CO(g)": 7.1, "Ru(acac)3(g)": -1.8, "Al(acac)Cl2(g)": 0.077, "CO2(g)": 0.03}, "left_after_its_purge": {"Al*": 8.3, "CCCC*": 3.5, "AlCl*": 2.7, "Al(acac)*": 1.7, "C*": 0.61, "CCC*": 0.1}, "change_in_solids": {"RuAl2(s)": 1.8, "Ru4Al13(s)": -0.021, "Ru2Al3(s)": 0.021}}, {"dose": "Al(CH3)2Cl", "gases_given_off_less_taken_up": {"H2(g)": 9.9, "Al(CH3)2Cl(g)": -7.8, "Al(CH3)Cl2(g)": 1.5, "Al(acac)Cl2(g)": 1.2, "CHCCCH(g)": 1.2, "C2H2(g)": 0.7, "AlCl3(g)": 0.6}, "left_after_its_purge": {"Al*": 8.6, "Al(CH3)*": 5.0, "AlCl*": 2.9, "CCCC*": 2.3, "CCCHCC*": 1.6}, "change_in_solids": {}}, {"dose": "H2", "gases_given_off_less_taken_up": {"H2(g)": -23, "CH4(g)": 13, "C2H4(g)": 1.8, "CH3CHCH2(g)": 0.68}, "left_after_its_purge": {"Al*": 12, "C*": 4.0, "AlCl*": 2.9, "AlH*": 1.3}, "change_in_solids": {"RuAl2(s)": -0.12, "Ru4Al13(s)": 0.035}}]}, "simulated_window_up_to_400_°C": {"rev-vdW-DF2": "none", "r²SCAN+rVV10": "none", "optB88-vdW": "none", "RPBE": "none", "agreement": "No functional has one.", "rev-vdW-DF2, if every adsorbate crowds every other": "375 °C", "rev-vdW-DF2, if a metal atom can join or leave the film with one halogen, as at a kink": "none", "self-limited growth, without the window's other conditions": {"rev-vdW-DF2": "275 to 400 °C", "r²SCAN+rVV10": "300 to 400 °C", "optB88-vdW": "275 to 400 °C", "RPBE": "none"}}}